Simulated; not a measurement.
{"formula": "CrRh4", "space_group": "I4/m", "property": "electric field gradients and quadrupole couplings", "method": {"name": "r²SCAN", "program": "dft", "known_error": "In our tests on 74 crystals, none a known magnet or with a U, 83 quadrupole couplings lay typically 10% from the measured ones, but small ones can be far off, and in four salts with nearly degenerate d orbitals Fe's Mössbauer splittings were mostly 1.6 to 3 times too large."}, "notes": ["The gradients are for atoms at rest. Vzz is the tensor's principal value of largest size. A coupling is the size of eQVzz/h, for the isotope's tabulated quadrupole moment Q (Stone, IAEA, INDC(NDS)-0833, 2021).", "The gradients are those of the magnetic state, whose order, uneven filling of the orbitals or slight distortion can give a site a gradient or an asymmetry that the structure's symmetry forbids. Where it makes a site's atoms differ, the largest is given. An NQR line leaves out the hyperfine field of that order, which would split it.", "The remaining notes are on the crystal's structure and ground state.", "r²SCAN puts the magnetic metals Cr, Fe and Co too low in energy beside many of their compounds, so one that has been made can seem unstable, most of all where that element is among its competing phases.", "r²SCAN can give a metal moments that are too large, or that the real one lacks, and can choose the wrong order."], "caution": "Some of these results are doubtful; see the notes after them.", "structure": {"cell": {"a": 5.986, "c": 3.806}, "sites": [["Cr", "2a", 0, 0, 0], ["Rh", "8h", 0.2003, 0.398, 0]], "relaxed_in": "r²SCAN", "starting_structure": "a calculated one from the Alexandria database"}, "values": {"sites": {"Cr": {"Vzz_1e21_V_per_m2": 0.1, "asymmetry": 0.0, "Vzz_axis": "along c", "isotope": "53Cr", "quadrupole_coupling_size_MHz": 0.368, "highest_NQR_line_MHz": 0.184}, "Rh": {"Vzz_1e21_V_per_m2": 0.93, "asymmetry": 0.97}}}, "ground_state": {"method": "r²SCAN", "program": "dft", "energy_above_hull_meV_per_atom": 36, "magnetic_order": "ferromagnetic"}, "notes_on_the_results": {"notes": ["At Cr, a coarser mesh of k-points changes the gradient by 19%.", "By Löwdin's projections, Cr's d orbitals hold 4.88 electrons, and dxy + dx²−y² − (dxz + dyz)/2 − dz² is +0.01, with z along the axis of Vzz. These counts move charge from anions to cations, so they compare only between sites with like neighbours, and to about 0.03 electron. A positive imbalance makes Vzz more positive, but uneven p orbitals, which aren't counted, often outweigh it.", "At Rh, a coarser mesh of k-points may change the gradient by up to a quarter, or by 0.04 × 10²¹ V/m² where it is small.", "Where the asymmetry is near 1, Vzz's sign and axis say little."]}, "run_times": {"this_property": ["r²SCAN single point with electric field gradients, 2 runs (5 atoms, spin-polarised): 27 s (2,916 k-points) and 46 s (6,000 k-points) on 16 vCPUs (AMD EPYC).", "r²SCAN single point (5 atoms, 1,296 k-points, spin-polarised): 35 s on 4 vCPUs (AMD EPYC).", "Together these used 22 vCPU-minutes."]}}